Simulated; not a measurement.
{"step": "HMe-amd* → Me-amd* + H*", "abbreviations": {"HMe-amd": "N,N'-dimethylacetamidine, C4H10N2", "Me-amd": "N,N'-dimethylacetamidinate, C4H9N2"}, "face": "NiSi(111)", "about": "Part of a network of reactions for the thermal atomic layer deposition of NiSi on itself. The slab was cut from the crystal at rev-vdW-DF2's lattice (a = 5.156, b = 3.364, c = 5.600 Å), and is 8.2 Å thick, with its lowest 57% of atoms held and Ni and Si outermost. In rev-vdW-DF2 it had the lowest surface energy, by only 1 to 3%, of 39 endings of 9 low-index faces that aren't polar, each in its smallest cell, at chemical potentials midway between those of the film's equilibria with its two neighbouring solids. In rev-vdW-DF2's tests of this slab with Cl, CO and an adatom, a finer k-mesh than the energies' moved an energy of adsorption by up to 0.01 eV (0.8%), a wider cell (where the site was the same) by 0.009 eV (0.7%), and more held layers by 0.03 eV (2.3%), where the percentages are of those energies' mean size.", "method": "Plane-wave PAW DFT in our DFT code. rev-vdW-DF2 made the structures and vibrations, from starts that learned potentials proposed, and r²SCAN+rVV10, optB88-vdW and RPBE are single points on those structures. optB88-vdW is close kin to rev-vdW-DF2, so their agreement shows little, and RPBE has no dispersion, so it binds large fragments too weakly. A star marks what is adsorbed. Each fragment is alone in its cell on a clean face, where a film that grows is crowded and rough. Energies are electronic, with no zero-point energy unless they say so. The slab is Ni42Si48, with its lowest 51 atoms held, in a cell of 1.16 nm² by 25 Å, with a dipole correction. Its k-mesh is 2×2 shifted for structures and 3×3 shifted for energies, which are extrapolated from a Gaussian smearing of 0.2 eV. Each energy had a search for lower electronic states. rev-vdW-DF2's also tested for a magnet, and the other methods have spin only where it found one. Wavenumbers are with the slab held still, so by the reduced mass the stretch of a bond to one of its atoms is too low, by up to about half where that atom is much the lighter. Reactants and products are each at their lowest found, and apart, from runs that aren't among those timed here. Free molecules and solids were relaxed in rev-vdW-DF2 too, in cells and meshes of their own, and each method has one cutoff for them and the slab. Atoms count as bonded within 1.22 times the sum of their covalent radii plus 0.1 Å, and hollows of different stacking aren't told apart.", "search": "The learned potential PET-MAD began 18 scans and 40 guesses with the bonds half made, and refined the lowest, which it also tried at 24 other places. Another learned potential climbed from 32 copies of the lowest tops. DFT tried 1 of the lowest paths, and a lower one may exist. Moves between sites and conformers are taken to be faster than the step. One calculator jumped between all these structures, which is the likely cause of any warning on its trajectory's energy.", "known_errors": ["Against 15 barriers of small molecules on Ru, Rh, Ir and NiAl, derived from measurements (three are those of functionals that match molecular beams, one of them RPBE), the mean absolute error was 0.41 eV (46% of the mean size) in rev-vdW-DF2, 0.50 (55%) in r²SCAN+rVV10, 0.35 (39%) in optB88-vdW and 0.16 (18%) in RPBE. On average rev-vdW-DF2 put the 7 from the gas 0.56 eV (77%) too low, the 5 splittings on the surface 0.29 eV (31%) too low and the 3 recombinations 0.28 eV (22%) too high. In rev-vdW-DF2, 29 differences between them of over 0.2 eV (0.87 on average) were 58% off, and 86% had the right sign. So rev-vdW-DF2 missed our pass mark (0.2 eV and 25%, with differences under 50% off and 85% right in sign). RPBE met it. Trends between faces are barely tested. No measured case had a halogen, a precursor or a large ligand, or was on Mo or a silicide.", "A random 162 steps were searched again on PET-MAD alone, about three times as hard and from another seed. In rev-vdW-DF2 its top was over 0.1 eV lower (about 14% of a typical barrier) in 24, and that much higher in 11. Only 10 of the lower ones were converged saddles that lead to the products, and those were at most 0.5 eV lower.", "As a test of the program alone, VASP made r²SCAN+rVV10 single points on the same structures for 1099 steps of smaller fragments without spin. Its barriers differed from our DFT code's by a mean 0.004 eV (0.6% of their mean size), and by at most 0.03."], "outcome": "The top is a saddle that was converged on DFT's forces, with a negative curvature along its mode. DFT relaxations from its two sides gave the structures before and after it. Those could stop at 0.05 eV/Å, so either may be a shelf and no true minimum.", "top_above_the_reactants_eV": {"rev-vdW-DF2": 0.73, "r²SCAN+rVV10": 0.76, "optB88-vdW": 0.79, "RPBE": 0.79, "range": "0.06 eV, 8% of their mean size (0.06 eV without RPBE)"}, "top_above_the_free_molecule_eV": {"rev-vdW-DF2": -1.74, "r²SCAN+rVV10": -2.06, "optB88-vdW": -1.69, "RPBE": -0.16, "range": "1.90 eV, 135% of their mean size (0.37 eV without RPBE)", "signs": "agree"}, "reaction_energy_eV": {"rev-vdW-DF2": -0.32, "r²SCAN+rVV10": -0.37, "optB88-vdW": -0.37, "RPBE": -0.48, "range": "0.16 eV, 42% of their mean size (0.05 eV without RPBE)", "signs": "agree"}, "rates": {"about": "By transition-state theory, at kT/h over the highest in free energy of the top and the two sides, with no tunnelling, diffusion or count of equivalent paths. Where two fragments meet, a constant is per site, and is to be multiplied by both coverages. The adsorbate's atoms vibrate harmonically on a rigid slab, with imaginary modes and those under 50 cm⁻¹ raised to that, which understates the entropy of what is loosely bound.", "°C": [200, 300, 400], "forward": {"rev-vdW-DF2_zero_point_change_to_the_top_eV": -0.22, "rev-vdW-DF2_prefactor_over_the_top_at_300_°C_per_s": "1.4e+13", "log10_rate_constant_per_s": {"rev-vdW-DF2": [7.7, 8.7, 9.4], "r²SCAN+rVV10": [7.3, 8.4, 9.2], "optB88-vdW": [7.0, 8.1, 9.0], "RPBE": [6.9, 8.1, 8.9], "range": [0.8, 0.6, 0.5], "range_without_RPBE": [0.7, 0.6, 0.4]}}, "backward": {"rev-vdW-DF2_zero_point_change_to_the_top_eV": -0.13, "rev-vdW-DF2_prefactor_over_the_top_at_300_°C_per_s": "3.6e+12", "log10_rate_constant_per_s": {"rev-vdW-DF2": [2.8, 4.5, 5.7], "r²SCAN+rVV10": [1.8, 3.8, 5.1], "optB88-vdW": [1.5, 3.5, 4.9], "RPBE": [0.3, 2.5, 4.0], "range": [2.5, 2.0, 1.7], "range_without_RPBE": [1.3, 1.0, 0.8]}}, "from_the_gas": {"about": "Of an ideal gas that is trapped at every collision, and then either leaves or takes this step, on 15 sites a nm².", "collisions_per_site_and_s_at_10_Pa": [8700.0, 7900.0, 7300.0], "log10_chance_per_collision": {"rev-vdW-DF2": [0.0, 0.0, 0.0], "r²SCAN+rVV10": [0.0, 0.0, 0.0], "optB88-vdW": [0.0, 0.0, 0.0], "RPBE": [-3.6, -4.1, -4.3], "range": [3.6, 4.1, 4.3], "range_without_RPBE": [0.0, 0.0, 0.0]}}}, "in_rev-vdW-DF2": {"apart": {"HMe-amd*": "N to 1 Si (×2); C to 1 Si", "Me-amd*": "N to 1 Si (×2)", "H*": "H to 1 Si"}, "along_the_path": {"before": {"eV_against_the_top_on_the_structures_mesh": -0.71, "parting_N11–H12_Å": 1.03, "bonded": "N to 1 Si (×2); C to 1 Si"}, "top": {"eV_against_the_top_on_the_structures_mesh": 0.0, "parting_N11–H12_Å": 1.49, "bonded": "N to 1 Si (×2); C to 1 Si; H to 1 Ni"}, "after": {"eV_against_the_top_on_the_structures_mesh": -0.48, "parting_N11–H12_Å": 2.43, "bonded": "N to 1 Si (×2); C to 1 Si; H to 1 Ni and 1 Si"}}, "at_the_top": {"bonds_to_the_slab_Å": {"N5–Si(s)": [1.75], "C6–Si(s)": [1.99], "N11–Si(s)": [1.84], "H12–Ni(s)": [1.81]}, "own_bonds_Å": {"C1–N5": 1.46, "N5–C6": 1.46, "C6–C7": 1.52, "C6–N11": 1.52, "N11–C13": 1.47}, "bader_charge_e": -1.77, "bader_charges_e": {"C1": 0.35, "N5": -1.4, "C6": 0.05, "C7": 0.02, "N11": -1.26, "C13": 0.3}, "work_function_eV": {"clean": 4.92, "with_it": 4.01}, "d_band_centre_of_the_bonded_atoms_when_clean_eV": -1.9, "largest_move_of_a_slab_atom_Å": 0.74, "wavenumbers_cm-1": "1146i 59 117 135 152 158 181 239 280 293 321 339 351 397 512 589 700 724 832 895 973 1021 1045 1061 1077 1089 1106 1133 1156 1205 1352 1386 1407 1420 1423 1430 1437 1446 1455 2908 2923 2930 2958 2989 2998 3002 3012 3015", "structure_Å": "C1 0.00 0.00 2.80; H2 1.05 0.28 2.65; H3 -0.02 -0.96 3.34; H4 -0.46 0.77 3.45; N5 -0.66 -0.08 1.50; C6 -2.05 -0.50 1.40; C7 -2.90 -0.01 2.57; H8 -2.55 -0.41 3.54; H9 -3.95 -0.30 2.42; H10 -2.85 1.09 2.61; N11 -2.25 -1.99 1.16; H12 -3.57 -1.92 0.48; C13 -2.40 -2.88 2.32; H14 -3.24 -2.56 2.95; H15 -2.62 -3.90 1.95; H16 -1.48 -2.93 2.91; Si(s) 0.16 0.22 -0.01; Si(s) -2.82 0.09 -0.33; Si(s) -1.31 -2.63 -0.29; Ni(s) -5.00 -1.31 -0.45"}}, "notes": ["No barrier was sought between the gas and its adsorbed state."], "run_times": ["a search for a fragment's poses with the learned potential PET-MAD (106 atoms): 805 s on 16 vCPUs (Intel Xeon).", "a search for a step's saddles with the learned potential PET-MAD (106 atoms): 1,126 s on 16 vCPUs (AMD EPYC).", "rev-vdW-DF2 search for a saddle and its ends in our DFT code, with the learned potential PET-MAD choosing the steps (106 atoms): 1,022 s on 16 vCPUs (Intel Xeon).", "rev-vdW-DF2 relaxation of a slab in our DFT code (90 atoms): 40 s on 16 vCPUs (AMD EPYC).", "rev-vdW-DF2 single point on a slab in our DFT code, with a search for lower electronic states, 3 runs (90 to 106 atoms): 27 to 255 s each on 16 vCPUs (AMD EPYC).", "r²SCAN+rVV10 single point on a slab in our DFT code, with a search for lower electronic states, 2 runs (90 to 106 atoms): 126 to 184 s each on 16 vCPUs (AMD EPYC, Intel Xeon).", "optB88-vdW single point on a slab in our DFT code, with a search for lower electronic states, 2 runs (90 to 106 atoms): 44 to 81 s each on 16 vCPUs (AMD EPYC, Intel Xeon).", "RPBE single point on a slab in our DFT code, with a search for lower electronic states, 2 runs (90 to 106 atoms): 29 to 41 s each on 16 vCPUs (AMD EPYC).", "searches for saddles and their ends with a learned potential, and not DFT (106 atoms): 39 s on one shared H100.", "rev-vdW-DF2 force constants of an adsorbate by finite differences in our DFT code, 3 runs (106 atoms): 418 to 657 s each on 16 vCPUs (AMD EPYC, Intel Xeon)."]}